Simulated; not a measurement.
{"fragment": "CH3CH(CH3)NCH2", "formula": "C4H9N", "face": "NiAl(100)", "about": "Part of a network of reactions for the thermal atomic layer deposition of NiAl on itself. The slab was cut from the crystal at rev-vdW-DF2's lattice (a = 2.881 Å), and is 8.6 Å thick, with its lowest 57% of atoms held and Al outermost. In rev-vdW-DF2 its surface energy is 26% above that of the lowest face that was tried, (110), at chemical potentials midway between those of the film's equilibria with its two neighbouring solids. In rev-vdW-DF2's tests of this slab with Cl, CO and an adatom, a finer k-mesh than the energies' moved an energy of adsorption by up to 0.02 eV (1.4%), a wider cell (where the site was the same) by 0.007 eV (0.4%), and more held layers by 0.03 eV (1.9%), where the percentages are of those energies' mean size.", "method": "Plane-wave PAW DFT. rev-vdW-DF2 made the structures and vibrations, from starts that learned potentials proposed, and r²SCAN+rVV10, optB88-vdW and RPBE are single points on those structures. optB88-vdW is close kin to rev-vdW-DF2, so their agreement shows little, and RPBE has no dispersion, so it binds large fragments too weakly. A star marks what is adsorbed. Each fragment is alone in its cell on a clean face, where a film that grows is crowded and rough. Energies are electronic, with no zero-point energy unless they say so. The slab is Al48Ni36, with its lowest 48 atoms held, in a cell of 1.00 nm² by 27.5 Å, with a dipole correction. Its k-mesh is 2×2 shifted for structures and 3×3 shifted for energies, which are extrapolated from a Gaussian smearing of 0.2 eV. Each energy had a search for lower electronic states. rev-vdW-DF2's also tested for a magnet, and the other methods have spin only where it found one. Free molecules and solids were relaxed in rev-vdW-DF2 too, in cells and meshes of their own, and each method has one cutoff for them and the slab. Atoms count as bonded within 1.22 times the sum of their covalent radii plus 0.1 Å, and hollows of different stacking aren't told apart. Wavenumbers are with the slab held still, so by the reduced mass the stretch of a bond to one of its atoms is too low, by up to about half where that atom is much the lighter.", "search": "The learned potential PET-MAD relaxed 112 starts, which were made by docking it at random sites. It then tried 96 changes to the lowest. Another learned potential relaxed 144 more starts. DFT relaxed 5 of the proposed structures.", "known_errors": ["Against 9 binding energies of H, O and small molecules on Ru, Rh and Ir, derived from measurements, the mean absolute error was 0.33 eV (29% of the mean size) in rev-vdW-DF2, 0.49 (43%) in r²SCAN+rVV10, 0.33 (29%) in optB88-vdW and 0.29 (25%) in RPBE. In rev-vdW-DF2, all of them were too strong. RPBE's error is mostly that of NH₃ and two alkanes, which it binds too weakly or not at all. In rev-vdW-DF2, 7 differences between them of over 0.2 eV (0.61 on average) were 25% off, and 100% had the right sign. So rev-vdW-DF2 missed our pass mark (0.2 eV and 25%, with differences under 50% off and 85% right in sign). Trends between faces are barely tested. No measured case had a halogen, a precursor or a large ligand, or was on Mo or a compound.", "A random 75 early fragments were searched again, about three times as hard and from another seed. In rev-vdW-DF2 that found a state over 0.1 eV lower (3% of a mean formation energy) in 6 of them, by at most 0.8 eV. The larger ones among them had had about 50 to 65 starts on PET-MAD, where later ones have 112."], "first_starts_that_became_something_else_on_PET-MAD": {"CH3CH(CH3)NCH* + H*": 2}, "adsorption_energy_eV": {"reaction": "CH3CH(CH3)NCH2(g) → CH3CH(CH3)NCH2*", "rev-vdW-DF2": -2.76, "r²SCAN+rVV10": -2.96, "optB88-vdW": -2.85, "RPBE": -1.66, "range": "1.30 eV, 51% of their mean size (0.20 eV without RPBE)", "signs": "agree"}, "formation_energy_eV": {"reaction": "4 CH4(g) + NH3(g) → CH3CH(CH3)NCH2* + 5 H2(g)", "rev-vdW-DF2": 1.42, "r²SCAN+rVV10": 1.75, "optB88-vdW": 1.26, "RPBE": 3.08, "range": "1.82 eV, 97% of their mean size (0.49 eV without RPBE)", "signs": "agree"}, "desorption": {"about": "Whole, by detailed balance with an ideal gas, assuming that every collision sticks with no barrier, on 15 sites a nm². It may react sooner. The adsorbate's atoms vibrate harmonically on a rigid slab, with imaginary modes and those under 50 cm⁻¹ raised to that, which understates the entropy of what is loosely bound.", "°C": [200, 300, 400], "rev-vdW-DF2_zero_point_change_on_adsorbing_eV": 0.02, "free_energy_of_adsorption_at_10_Pa_eV": {"rev-vdW-DF2": [-1.37, -1.08, -0.8], "r²SCAN+rVV10": [-1.58, -1.29, -1.01], "optB88-vdW": [-1.46, -1.18, -0.9], "RPBE": [-0.27, 0.01, 0.29]}, "log10_rate_constant_per_s": {"rev-vdW-DF2": [-10.6, -5.6, -2.1], "r²SCAN+rVV10": [-12.8, -7.4, -3.7], "optB88-vdW": [-11.6, -6.4, -2.8], "RPBE": [1.1, 4.0, 6.1], "range": [13.9, 11.4, 9.8], "range_without_RPBE": [2.2, 1.8, 1.6]}}, "in_rev-vdW-DF2": {"bonded": "C to 1 Al; N to 2 Al", "bonds_to_the_slab_Å": {"C1–Al(s)": [2.07], "N4–Al(s)": [1.97, 2.07]}, "own_bonds_Å": {"C1–N4": 1.51, "N4–C5": 1.5, "C5–C7": 1.53, "C5–C11": 1.53}, "bader_charge_e": -1.61, "bader_charges_e": {"C1": -0.37, "N4": -1.48, "C5": 0.31, "C7": 0.01, "C11": 0.02}, "work_function_eV": {"clean": 4.22, "with_it": 3.7}, "largest_move_of_a_slab_atom_Å": 0.28, "wavenumbers_cm-1": "61 77 98 151 206 215 230 265 290 394 481 498 603 623 791 864 897 921 941 1090 1110 1139 1143 1154 1304 1330 1347 1366 1399 1421 1436 1441 1450 2848 2868 2923 2927 2936 2991 2994 3008 3013", "poses_and_their_eV_above_it_on_the_structures_mesh": [["C to 1 Al; N to 2 Al", 0.0], ["C to 1 Al; N to 2 Al", 0.21], ["C to 1 Al; N to 2 Al", 0.25], ["C to 1 Al; N to 1 Al", 0.38]], "structure_Å": "C1 0.00 0.00 1.82; H2 0.69 -0.47 2.54; H3 -0.40 0.91 2.31; N4 -1.11 -0.97 1.50; C5 -1.72 -1.63 2.70; H6 -2.49 -2.31 2.29; C7 -0.73 -2.48 3.49; H8 0.01 -1.87 4.02; H9 -0.20 -3.18 2.83; H10 -1.27 -3.07 4.24; C11 -2.44 -0.61 3.59; H12 -1.72 0.09 4.06; H13 -2.98 -1.12 4.39; H14 -3.16 -0.02 3.01; Al(s) 1.06 0.43 0.09; Al(s) -2.52 -0.40 0.08; Al(s) -0.39 -2.01 -0.02"}, "run_times": ["a search for a fragment's poses with the learned potential PET-MAD (98 atoms): 678 s on 16 vCPUs (AMD EPYC).", "relaxations with a learned potential, and not DFT (98 atoms): 19 s on one shared H100.", "rev-vdW-DF2 relaxation of a slab, 6 runs (84 to 98 atoms): 53 to 608 s each on 16 vCPUs (AMD EPYC, Intel Xeon).", "rev-vdW-DF2 single point on a slab, with a search for lower electronic states, 3 runs (84 to 98 atoms): 37 to 334 s each on 16 vCPUs (AMD EPYC, Intel Xeon).", "r²SCAN+rVV10 single point on a slab, with a search for lower electronic states, 2 runs (84 to 98 atoms): 130 to 290 s each on 16 vCPUs (AMD EPYC, Intel Xeon).", "optB88-vdW single point on a slab, with a search for lower electronic states, 2 runs (84 to 98 atoms): 73 to 75 s each on 16 vCPUs (AMD EPYC, Intel Xeon).", "RPBE single point on a slab, with a search for lower electronic states, 2 runs (84 to 98 atoms): 44 to 154 s each on 16 vCPUs (Intel Xeon).", "rev-vdW-DF2 force constants of an adsorbate by finite differences in the DFT code, 3 runs (98 atoms): 423 to 672 s each on 16 vCPUs (AMD EPYC, Intel Xeon)."]}